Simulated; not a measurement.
{"formula": "YAl4Sn", "space_group": "F-43m", "property": "relaxed structure and formation energy", "method": {"name": "r²SCAN", "program": "dft", "known_error": "On alloys and other crystals with few anions or none in our tests, it missed measured formation enthalpies by 0.05 eV per atom and volumes by 1.5% on average. Its competing phases and elements may have used any of our builds. Put on one zero, their energies agreed within 0.13 meV per atom in nine of ten, but about one magnetic run in fifty ended in another state."}, "notes": ["A learned potential took the relaxation's first steps, and DFT finished it. No distortion of lower symmetry was looked for, except any that an order of spins or orbitals brings, so the crystal may be unstable against one.", "The values with spin–orbit coupling rest on a further run, with no atom moved. All the others leave it out.", "The hull is built from a list of measured and predicted phases of these elements, in the same method. Most of those were relaxed by a learned potential and then loosely by DFT, which in a few left the potential's cell as it was.", "In our tests the cohesive energies of 22 transition metals missed by 0.4 eV per atom on average, and a compound carries its elements' errors in proportion.", "The states at the Fermi level are averaged over about 0.1 eV.", "The formation energy is relative to hcp Y (ferromagnetic in r²SCAN, unlike the real metal; the moments lower that metal by about 40 meV per Y atom), fcc Al and grey Sn.", "Our list of phases has no other structure of this formula, so none was compared.", "r²SCAN puts grey tin, the reference for Sn, about 0.1 eV per atom too far below white tin, the metal (against the real difference in Mehl et al., arXiv:2010.07168). So a metal's formation energy can be about 0.1 eV too high for each Sn atom, as our fit to measured intermetallics also finds, with a wide scatter. That changes its energy above the hull only where elemental Sn is a competing phase."], "structure": {"cell": {"a": 7.81}, "sites": [["Y", "4a", 0, 0, 0], ["Al", "16e", 0.625, 0.625, 0.625], ["Sn", "4c", 0.25, 0.25, 0.25]], "relaxed_in": "r²SCAN", "before_relaxation": {"source": "a calculated one from the Alexandria database", "space_group": "F-43m", "cell": {"a": 7.863}, "sites": [["Y", "4a", 0, 0, 0], ["Al", "16e", 0.6251, 0.6251, 0.6251], ["Sn", "4c", 0.25, 0.25, 0.25]]}}, "values": {"formation_energy_eV_per_atom": -0.207, "energy_above_hull_meV_per_atom": 109, "cohesive_energy_eV_per_atom": 3.83, "band_gap_eV": 0.0, "states_at_fermi_level_per_eV_per_atom": 0.55, "unenhanced_sommerfeld_coefficient_mJ_per_K2_per_mol_of_atoms": 1.3, "density_g_per_cm3": 4.4, "volume_Å3_per_atom": 19.85, "magnetic_order": "none", "formation_energy_with_spin_orbit_eV_per_atom": -0.205, "band_gap_with_spin_orbit_eV": 0.0, "states_at_fermi_level_with_spin_orbit_per_eV_per_atom": 0.56, "dimensions_of_bonding": 3, "is_polar": false, "nearest_neighbours_Å": {"Al–Al": 2.76, "Al–Sn": 3.24, "Y–Al": 3.24}, "neighbours": {"Y": "12 Al at 3.24 Å and 4 Sn at 3.38 Å", "Al": "6 Al at 2.76 Å, 3 Y at 3.24 Å and 3 Sn at 3.24 Å [icosahedron]", "Sn": "12 Al at 3.24 Å and 4 Y at 3.38 Å"}, "lowest_mixture_of_other_formulas": [{"formula": "Al", "share_of_atoms": 0.417}, {"formula": "YAl3", "space_group": "P6_3/mmc", "share_of_atoms": 0.333, "formation_energy_eV_per_atom": -0.468, "structure_is_from": "the Materials Project"}, {"formula": "YSn2", "space_group": "Cmcm", "share_of_atoms": 0.25, "formation_energy_eV_per_atom": -0.639, "structure_is_from": "the Materials Project"}], "energy_above_that_mixture_meV_per_atom": 109}, "notes_on_the_results": {"notes": ["No lower state came from starting with parallel or opposed spins."]}, "run_times": {"relaxation_and_ground_state": ["The learned potential PET-MAD, first guess at the structure, which DFT may not use (6 atoms): 13 s on 4 vCPUs (AMD EPYC).", "r²SCAN single point, 8 runs: from 3 s (6 atoms, 7×7×7 k-mesh, light settings) to 10 s (12 atoms, 216 k-points, spin-polarised, light settings) on 4 vCPUs (AMD EPYC), summing to 51 s.", "r²SCAN single point (12 atoms, 256 k-points, spin-polarised, light settings): 8 s on 16 vCPUs (AMD EPYC).", "r²SCAN relaxation (6 atoms, 7×7×7 k-mesh, 4 steps): 9 s on 4 vCPUs (AMD EPYC).", "r²SCAN single point with band energies (6 atoms, 7×7×7 k-mesh, bands at 72 k-points): 9 s on 4 vCPUs (AMD EPYC).", "r²SCAN single point with density of states (6 atoms, 6×6×6 k-mesh, 12×12×12 k-mesh for the density of states): 10 s on 4 vCPUs (AMD EPYC).", "r²SCAN+SOC single point with density of states (6 atoms, 6×6×6 k-mesh, 12×12×12 k-mesh for the density of states): 9 s on 16 vCPUs (AMD EPYC).", "Together these used 11 vCPU-minutes."]}}